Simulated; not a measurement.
{"property": "capture of carriers at a defect's level", "host": "germanium", "formula": "Ge", "space_group": "Fd-3m", "defect": "Cu on a site of Ge", "symbol": "Cu_Ge", "level": "(-1/-2)", "series": ["Capture at the levels of Cu_Ge in germanium", "Capture at the (-1/-2) level of Cu_Ge in germanium, alone and with a neighbouring defect", "Capture at the (-1/-2) level of defects on a site of Ge in germanium", "Capture at the (-1/-2) level of Cu on a group-IV site, in several hosts"], "method": "Every value is calculated by DFT, and not measured, in our plane-wave PAW DFT code. Each is under its method's name: the screened hybrid HSE06; DD-r²SCAN, which is r²SCAN with a share of 1/ε∞ = 0.065 of unscreened exact exchange; the middle-range hybrid HISS; or plain r²SCAN, whose gap is too narrow. The cell has 216 sites, on the measured lattice (at 298 K, doi:10.1107/S0021889875010965), with a shifted 2×2×2 k-mesh and smooth cutoffs centred on 360 eV (HSE06 and HISS) and 450 eV (DD-r²SCAN and r²SCAN). The defect's runs and the band edges take large frozen cores for Ge. Each charge's start came from a search of many sites, shapes and spins in r²SCAN and HSE06. HSE06 relaxed those starts. To find two states that a downhill path joins, one charge's structure is then given the other charge and relaxed. Each method relaxed both states at those spins, and followed each along the line through the minima, with closed shells kept unpolarised. Lower electronic states were searched for at both minima's structures, and not at the other points. The points take a looser SCF tolerance than the default, which moved a test's energy by under 0.2 meV. Where the carrier leaves its orbital on the defect, the difference of the two curves is extended as a straight line. Levels have Kumagai and Oba's correction (Phys. Rev. B 89, 195205), and count from that method's own band edges. Cross-sections follow Alkauskas, Yan and Van de Walle (Phys. Rev. B 90, 075202), on each method's anharmonic curves. All take HSE06's electron–phonon coupling with the bands within 26 meV of the edge, uncorrected for the cell's charge, and a point charge's Sommerfeld factor at HSE06's harmonic mean mass. That analysis is by our own code. There is no spin–orbit coupling, dispersion term, vibrational entropy or narrowing of the gap by vibrations.", "lab_check": {"result": "This kind missed most of the marks that were set before it was compared with measurements. Only its levels passed. The figures are HSE06's, mostly for Si, Ge and GaN, and no gate oxide or silicon nitride was checked.", "levels": "Passed in HSE06 and DD-r²SCAN, and missed in the other two. 55 of 57 were found, and missed by 0.13 eV on average (10% of the gap), and by up to 0.67. DD-r²SCAN's missed by 0.13, HISS's by 0.18 and r²SCAN's by 0.28. Differences within a host missed by 0.14 eV, which is 90% of their mean size, though those over 0.2 eV had the right sign in 93% of pairs. The only three in oxides (Ga₂O₃ and ZnO) were all about 0.4 eV too shallow (34 to 71% of their depth). HSE06's gaps of GaN and AlN are 8% too narrow, and the other hybrids' 5 to 16% too wide. Oxides' gaps may be further off.", "relaxation_energies": "Missed. 20 were too large by 0.17 eV on average (53% of the measured mean), as an offset and not a factor, and the other hybrids' were larger still. In GaN about 0.07 eV of that comes from how the measured ones are defined. Changes within a host were good to 28%, and those over 0.1 eV had the right sign in 96% of pairs. Ten phonon energies were 37% too low, largely as they leave out the ions beyond the cell.", "light": "Missed. All 16 energies were too low, by 0.45 eV on average (17%; DD-r²SCAN's missed by 12% and HISS's by 11%) and by up to 1.3 in ZnO, though changes over 0.2 eV within a host all had the right sign. Ten widths in GaN were within 11% on average, but their order was unreliable.", "cross_sections": "Missed badly. 30 of 44 got a value. The 16 that release under three times their relaxation energy were off by a median factor of 10, and by up to 10⁵. The other 14 were off by a median factor of about 6,000, and by up to 10¹⁰ or more, nearly all too low, as were all 7 at attractive centres.", "barriers": "Missed. The cross-sections' own had a value for only 11, which missed by 0.02 eV on average, or as much as their size. Of the 16 classical barriers on the curves, 8 were under 0.1 eV, and the rest were 0.12 to 2.3 eV. So a high barrier or a small cross-section here doesn't show that the real capture is slow."}, "known_error": "A random sample, of 69 levels of 25 defects, was repeated in HSE06 in a cell about twice as large, at one k-point. In gaps over 2 eV the levels moved by 0.3% of the gap on average, the relaxation energies by 1.5% of their mean and the barriers by 5% of theirs. In narrower gaps those were 1.3%, 7% and 27%, the last mostly in a few cases. Cross-sections typically moved under twofold, but at worst by over 10⁵ (in Ge). By the later, fuller set of those repeats, about one in nine distances between the minima, and one in seven Huang–Rhys factors, moved by 10% or more. Searching 26 crossings in all coordinates changed their barriers by about 20% of their mean, and lowered 5 by over 0.1 eV. In a small cell, VASP's HSE06 repeated 172 sums of the two relaxation energies to 0.3% of their mean in the wider gaps, and to 0.5% in the narrower. In one more it ended in another electronic state, and was 55% higher. A barrier that rests on an extended curve is rough. Searching 47 defects again, with three times the random moves, found a state that was over 0.1 eV lower at 5 of their 154 stable charges (3%), all in oxides.", "definitions": "Q is the mass-weighted distance along the straight line from the higher charge's minimum (x = 0) to the lower's (x = 1). A charge's relaxation energy is its energy at the other's structure above its own minimum. Its phonon energy is from the cell's curvature along Q about that minimum, and its Huang–Rhys factor counts the phonons in its relaxation. A barrier on the curves is the least classical energy at which the two states meet, with the carrier at its band's edge. Tunnelling or a crossing off the line can make a real activation energy far lower, and a repulsive centre's field adds to it. Marcus's is (released − λ)²/4λ, for the mean relaxation energy λ, where the two are within twofold. A capture is inverted if it releases more than the final charge's relaxation energy. Light's energies are vertical ones, between the level and that band's edge. They're given where they lie in the gap and both charges keep the carrier on the defect, and don't show that it glows. A width is at half height, for a Gaussian. It takes one vibration along the line for all those in the cell, and so is narrower than they would give wherever soft and stiff ones both take part. A cross-section is for direct capture by many phonons alone, into one final structure, and is the coefficient over √(3kT/m), with the density-of-states mass. It leaves out capture through excited or hydrogen-like states, other vibrations, Auger capture and light, so a real one can be far larger. The carrier is taken to be in its band, though many oxides trap holes by themselves. A host's atom between the sites, with an empty site beside it, has sometimes just swung aside by about 1 Å, with its bonds whole. A small v is a vacancy.", "notes_with_values_in_HSE06_unless_they_name_another_method": ["Some of these results are doubtful; see the notes after them."], "band_gap_eV": {"HSE06": 0.79, "DD-r²SCAN": 0.7, "HISS": 1.06, "r²SCAN": 0.45}, "level_above_valence_band_eV": {"HSE06": 0.36, "DD-r²SCAN": 0.36, "HISS": 0.47, "r²SCAN": 0.3}, "distance_between_the_minima_u½Å": {"HSE06": 2.12, "DD-r²SCAN": 1.89, "HISS": 2.33, "r²SCAN": 1.48}, "longest_move_of_an_atom_Å": {"HSE06": 0.08, "DD-r²SCAN": 0.07, "HISS": 0.09, "r²SCAN": 0.05}, "states": [{"charge": -1, "net_spin_μB": 2, "structure_in_HSE06": "One Cu lies on a 4-fold site of Ge, with 4 Ge at 2.33 Å.", "relaxation_energy_eV": {"HSE06": 0.04, "DD-r²SCAN": 0.04, "HISS": 0.08, "r²SCAN": 0.03}, "phonon_energy_meV": {"HSE06": 6, "DD-r²SCAN": 8, "HISS": 12, "r²SCAN": 10}, "Huang_Rhys_factor": {"HSE06": 6.3, "DD-r²SCAN": 4.4, "HISS": 6.5, "r²SCAN": 2.8}}, {"charge": -2, "net_spin_μB": 1, "structure_in_HSE06": "One Cu lies on a 4-fold site of Ge, with 4 Ge at 2.31 Å.", "relaxation_energy_eV": {"HSE06": 0.06, "DD-r²SCAN": 0.05, "HISS": 0.1, "r²SCAN": 0.03}, "phonon_energy_meV": {"HSE06": 11, "DD-r²SCAN": 11, "HISS": 13, "r²SCAN": 11}, "Huang_Rhys_factor": {"HSE06": 5.8, "DD-r²SCAN": 4.6, "HISS": 8.2, "r²SCAN": 2.7}}], "electron_capture": {"reaction": "Cu_Ge(-1) + e⁻ → Cu_Ge(-2)", "centre": "repulsive", "energy_released_eV": {"HSE06": 0.44, "DD-r²SCAN": 0.34, "HISS": 0.59, "r²SCAN": 0.14}, "barrier_rests_on_an_extended_curve_in": "HSE06, DD-r²SCAN, HISS and r²SCAN", "barrier_on_the_curves_eV": {"HSE06": 0.3, "DD-r²SCAN": 0.27, "HISS": 0.6, "r²SCAN": 0.08}, "Marcus's_barrier_eV": {"HSE06": 0.7, "DD-r²SCAN": 0.49, "HISS": 0.68, "r²SCAN": 0.11}, "emitted_light_eV": {"HSE06": 0.37, "DD-r²SCAN": 0.29, "HISS": 0.49, "r²SCAN": 0.11}, "its_width_at_0_K_eV": {"HSE06": 0.08, "DD-r²SCAN": 0.06, "HISS": 0.09}, "absorbed_light_that_frees_the_carrier_eV": {"HSE06": 0.48, "DD-r²SCAN": 0.38, "HISS": 0.67, "r²SCAN": 0.17}, "doubts_on_the_cross_section": "In HSE06 the capture releases over three times its relaxation energy, where one vibration gives far too little, and other routes usually take over. The coupling is that of one of several orbitals of nearly the same energy, so the carrier's own may differ.", "direct_multiphonon_cross_section_at_300_K_cm²": {"HSE06": 1.3e-21, "DD-r²SCAN": 4.6e-21, "HISS": "under 1e-24", "r²SCAN": 1.4e-18}, "in_HSE06": {"coupling_eV_per_u½Å": 0.0008, "coupling_taken_at": "Cu_Ge(-2)", "Sommerfeld_factor_at_300_K": 0.17, "coefficient_at_300_K_cm³_per_s": 3.3e-14, "cross_section_cm²": {"150 K": "under 1e-24", "450 K": 3.1e-20}, "its_activation_energy_near_300_K_eV": 0.23}}, "hole_capture": {"reaction": "Cu_Ge(-2) + h⁺ → Cu_Ge(-1)", "centre": "attractive", "energy_released_eV": {"HSE06": 0.36, "DD-r²SCAN": 0.36, "HISS": 0.47, "r²SCAN": 0.3}, "barrier_rests_on_an_extended_curve_in": "HSE06, DD-r²SCAN and r²SCAN", "barrier_on_the_curves_eV": {"HSE06": 0.87, "DD-r²SCAN": 1.04, "HISS": "not found, as the level stops moving", "r²SCAN": "0.8 to 1.9, by where the extension begins"}, "Marcus's_barrier_eV": {"HSE06": 0.43, "DD-r²SCAN": 0.58, "HISS": 0.39, "r²SCAN": 0.62}, "emitted_light_eV": {"HSE06": 0.31, "DD-r²SCAN": 0.33, "HISS": 0.39, "r²SCAN": 0.27}, "its_width_at_0_K_eV": {"HSE06": 0.04, "DD-r²SCAN": 0.04, "HISS": 0.04, "r²SCAN": 0.04}, "absorbed_light_that_frees_the_carrier_eV": {"HSE06": 0.42, "DD-r²SCAN": 0.42, "HISS": 0.57, "r²SCAN": 0.33}, "no_cross_section": "No usable electron–phonon coupling was obtained."}, "agreement_between_methods": {"the_level_lies": {"in the gap's lower half": "HSE06 and HISS", "in the gap's upper half": "DD-r²SCAN and r²SCAN"}, "the_lower_barrier_on_the_curves_is": {"the electron's": "HSE06 and DD-r²SCAN"}, "the_electron's_capture_is": {"inverted": "HSE06, DD-r²SCAN, HISS and r²SCAN"}, "the_hole's_capture_is": {"inverted": "HSE06, DD-r²SCAN, HISS and r²SCAN"}, "range_of_λ_among_the_hybrids_as_percent_of_its_mean": 76}, "atoms_in_HSE06": {"orbital_that_takes_the_carrier": "By Löwdin's projections at x = 0.5 and one k-point, which can make like atoms differ, it has 14% on Ge2 (mostly p), 14% on Ge3 (mostly p) and 5% on Cu1 (mostly d), and 23% on the half of the atoms that is furthest from the defect.", "bonds_and_near_distances_that_change_most_Å_from_-1_to_-2": ["Ge8–Ge3 2.451 → 2.429", "Ge7–Ge4 2.451 → 2.429", "Ge1–Ge5 2.451 → 2.429", "Ge6–Ge2 2.451 → 2.429", "Ge1–Cu1 2.332 → 2.314", "Ge2–Cu1 2.332 → 2.314"], "columns": "atom | place at x = 0, in Å from the defect's middle | move to x = 1, in Å | moments at x = 0 and 1, in μB", "nearest_atoms": ["Cu1 | 0.00 0.00 0.00 | 0.00 0.00 0.00 | 0.24 0.17", "Ge1 | -1.35 1.35 -1.34 | -0.01 0.02 0.07 | 0.13 0.07", "Ge2 | -1.35 -1.35 1.34 | -0.01 -0.02 -0.07 | 0.13 0.07", "Ge3 | 1.35 1.34 1.34 | 0.02 0.02 -0.07 | 0.13 0.07", "Ge4 | 1.35 -1.34 -1.34 | 0.02 -0.02 0.07 | 0.13 0.07", "Ge5 | -2.81 2.81 -0.03 | -0.03 0.03 0.00 | 0.03 0.00", "Ge6 | -2.81 -2.81 0.03 | -0.03 -0.03 0.00 | 0.03 0.00", "Ge7 | 2.81 -2.81 -0.03 | 0.03 -0.04 0.00 | 0.03 0.00", "Ge8 | 2.81 2.81 0.03 | 0.03 0.03 0.00 | 0.03 0.00"]}, "curves_in_HSE06": {"columns": "x | Q in u½Å | the cell's energy in eV above its own minimum, of Cu_Ge(-1) | of Cu_Ge(-2). Brackets mark a point that the curve leaves out, as one charge's electrons are changing their state there or before it, and a dash one that wasn't obtained.", "points": ["-7.21 | -15.26 | 2.584 | –", "-5.48 | -11.58 | 1.397 | –", "-4.10 | -8.68 | 0.706 | –", "-2.05 | -4.33 | 0.117 | (0.308)", "0.00 | 0.00 | 0.000 | 0.065", "0.25 | 0.53 | 0.002 | 0.037", "0.50 | 1.06 | 0.009 | 0.016", "0.75 | 1.59 | 0.022 | 0.004", "1.00 | 2.12 | 0.041 | 0.000", "2.45 | 5.18 | (0.286) | 0.144", "3.95 | 8.35 | (0.800) | 0.603", "5.48 | 11.59 | (1.616) | 1.397", "7.12 | 15.05 | – | 2.589"]}, "host_crystal": {"primitive_cell_Å": ["0.0000 2.8289 -2.8289", "-2.8285 -2.8288 0.0000", "0.0000 2.8289 2.8289"], "supercell_matrix": [[3, 6, 3], [3, 0, 3], [3, 0, -3]], "nearest_image_Å": 17, "means_over_directions_in_HSE06": {"optical_permittivity": 15.36, "static_permittivity": 15.4}, "masses_of_one_band_and_valley_in_HSE06": {"electron": {"density_of_states": 0.21, "harmonic_mean": 0.12}, "hole": {"density_of_states": 0.39, "harmonic_mean": 0.077}}}, "notes_on_the_results": {"notes_with_values_in_HSE06_unless_they_name_another_method": ["Cu_Ge(-1) has parallel spins that are shared among several atoms, which a hybrid's single determinant may favour too much.", "In the search for starts Cu_Ge(-1) had another spin within 0.1 eV, so its spin is undecided.", "In DD-r²SCAN and r²SCAN the carrier's orbital reaches across much of the cell, so its values may depend on the cell's size.", "In HISS the level stops moving along the line before it reaches the valence band. An excited state, which an extended curve may follow, or other motions could still take it there, so this doesn't show that holes are captured slowly.", "In r²SCAN the carrier changes its orbital on the defect between the minima. The curves keep to one orbital, so barriers beyond that change are less sure."]}, "run_times": ["HSE06 relaxation and search for lower electronic states in our DFT code (216 atoms): 58 s on one H200.", "HSE06 relaxation and search for lower electronic states in our DFT code, 2 runs (216 atoms): 61 to 62 s each on one H100.", "HSE06 in our DFT code: both charges' relaxations, the points of both curves, and the searches for lower electronic states (216 atoms): 444 s on one H200.", "HSE06 relaxation of the perfect supercell, and band edges in the primitive cell, in our DFT code (216 atoms): 15 s on one H100.", "HSE06 electron–phonon couplings with the band edges in our DFT code (216 atoms): 345 s on one H200.", "DD-r²SCAN in our DFT code: both charges' relaxations, the points of both curves, and the searches for lower electronic states (216 atoms): 778 s on one H200.", "DD-r²SCAN relaxation of the perfect supercell, and band edges in the primitive cell, in our DFT code (216 atoms): 23 s on one H200.", "HISS in our DFT code: both charges' relaxations, the points of both curves, and the searches for lower electronic states (216 atoms): 581 s on one H200.", "HISS relaxation of the perfect supercell, and band edges in the primitive cell, in our DFT code (216 atoms): 36 s on one H200.", "r²SCAN in our DFT code: both charges' relaxations, the points of both curves, and the searches for lower electronic states (216 atoms): 2,830 s on 32 vCPUs (AMD EPYC).", "r²SCAN relaxation of the perfect supercell, and band edges in the primitive cell, in our DFT code (216 atoms): 61 s on 32 vCPUs (AMD EPYC)."]}